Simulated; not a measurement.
{"formula": "NpTiS3", "space_group": "Pnma", "property": "plasma frequency and Fermi velocity", "method": {"name": "r²SCAN", "program": "The DFT code and BoltzTraP2 26.3.1", "known_error": "In our tests on 28 metals, its plasma frequencies missed the measured ones by 13% in the median and were mostly too high, most of all in the magnets Fe and FeSn, at 1.7 and 2.6 times the measured."}, "notes": ["BoltzTraP2 interpolated the bands from 1063 irreducible k-points. The sums over the Fermi surface are at 300 K, without spin–orbit coupling. The plasma frequency is Drude's, unscreened. All electrons are taken to have one mean free path λ, which isn't calculated. Correlations that make electrons heavier are left out.", "In reality an actinide's 5f bands are much changed by spin–orbit coupling and by correlation, which are left out, so these figures are only a rough guide wherever those bands reach the Fermi level.", "These are the figures of the magnetic order that is given, and can change much with that order.", "The remaining notes are on the crystal's structure and ground state.", "A partly filled 5f shell has several states in r²SCAN, and a calculation can end in one that is up to 0.1 eV per atom above the lowest, with another gap and another ranking of the magnetic orders.", "The ground state's moments on neptunium are the spins alone, without the orbital moments that spin–orbit coupling brings. The real moments on neptunium, and their order, may be quite different, or they may vanish.", "r²SCAN puts the filled 5f levels of neptunium too high and the empty ones too low, which can close a gap.", "Without a U, r²SCAN can turn an insulating sulfide or selenide with moments into a metal, as r²SCAN did GaV₄S₈ in our tests, though most such metals had no gap in HSE06 either.", "r²SCAN can give a metal moments that are too large, or that the real one lacks, and can choose the wrong order."], "caution": "Some of these results are doubtful; see the notes after them.", "structure": {"cell": {"a": 7.856, "b": 3.732, "c": 13.176}, "sites": [["Np", "4c", 0.0853, 0.25, 0.1724], ["Ti", "4c", 0.3532, 0.25, 0.9507], ["S", "4c", 0.1971, 0.25, 0.7882], ["S", "4c", 0.3397, 0.25, 0.508], ["S", "4c", 0.474, 0.25, 0.1161]], "relaxed_in": "r²SCAN", "starting_structure": "a calculated one from the Alexandria database"}, "values": {"plasma_frequency_eV": 1.35, "rms_fermi_velocity_1e5_m_per_s": 2.29, "resistivity_times_mean_free_path_1e-16_ohm_m2": 66.1, "lowest_plasma_frequency_eV": 0.63, "highest_plasma_frequency_eV": 2.12, "resistivity_times_mean_free_path_along_best_axis_1e-16_ohm_m2": 26.3, "resistivity_times_mean_free_path_along_worst_axis_1e-16_ohm_m2": 320}, "ground_state": {"method": "r²SCAN", "program": "dft", "energy_above_hull_meV_per_atom": 31, "magnetic_order": "antiferromagnetic"}, "notes_on_the_results": {"notes": ["The plasma frequency is 2.12 eV along b, 0.72 along c and 0.63 along a, with a root mean square of 1.35. On their own k-mesh, these sums have 0.25 states per eV and atom at the Fermi level.", "The resistivity times λ is 26.3 × 10⁻¹⁶ Ω m² along b, 239 along c and 320 along a, with a harmonic mean of 66.1.", "In this method it has few carriers, whose number rests on a slight overlap of the bands, so these figures are only rough."]}, "run_times": {"this_property": ["r²SCAN single point with band energies, 9 runs (20 atoms, 240 k-points, spin-polarised): from 2.4 min (bands at 60 k-points) to 6.2 min (bands at 320 k-points) on 16 vCPUs (Intel Xeon), summing to 45 min.", "BoltzTraP2, band interpolation and Boltzmann transport, 4 runs (20 atoms, 12 bands): from 2 s (60 irreducible k-points) to 6 s (1,063 irreducible k-points) on 4 vCPUs (AMD EPYC), summing to 16 s.", "Together these used 12 vCPU-hours."]}}